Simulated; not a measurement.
{"formula": "BiCuOSe", "space_group": "P4/nmm", "property": "sound speeds, the Debye temperature, and rough estimates of the thermal conductivity", "method": {"name": "Christoffel's equation for sound, starting from the crystal as relaxed in AM05", "program": "VASP 6.6.1", "run_in": "AM05", "by_quantity": ["Debye temperature, longitudinal speed of sound, transverse speed of sound: AM05, from the elastic constants"], "in_general": "The elastic constants, from strained cells in the ground state's own method, give the speeds and the Debye temperature. Cahill's model gives the conductivity of a glass, and Slack's formula a rough one for the crystal, with no scattering calculated and the anharmonicity guessed from Poisson's ratio. In our test on 51 measured crystals, with r²SCAN's elastic constants, Slack's was typically off by a factor of 2.6, either way. The ground state's own program gives the stresses. Our own scripts fit the elastic constants to them, and apply the published formulas."}, "structure": {"origin_choice": 2, "cell": {"a": 3.899, "c": 8.915}, "sites": [["Bi", "2c", 0.25, 0.25, 0.3583], ["Cu", "2a", 0.75, 0.25, 0], ["O", "2b", 0.75, 0.25, 0.5], ["Se", "2c", 0.25, 0.25, 0.8275]], "relaxed_in": "AM05", "starting_structure": "a calculated one from the Materials Project"}, "values": {"longitudinal_sound_speed_of_a_polycrystal_in_km/s": 3.8, "shear_sound_speed_of_a_polycrystal_in_km/s": 1.96, "Debye_mean_of_the_sound_speeds_in_km/s": 2.17, "highest_sound_speed_in_any_direction_in_km/s": 4.13, "lowest_sound_speed_in_any_direction_in_km/s": 1.8, "acoustic_impedance_of_a_polycrystal_in_MRayl": 34.2, "Debye_temperature_from_the_elastic_constants_in_K": 252, "least_lattice_thermal_conductivity_at_300_K_by_Cahill's_model_in_W/(m_K)": 0.62, "lattice_thermal_conductivity_at_300_K_by_Slack's_formula_in_W/(m_K)": 2.7}, "notes_on_the_results": {"notes": ["Sound, from the elastic constants by VASP's AM05: in a polycrystal 3.80 km/s lengthwise and 1.96 in shear, from a bulk modulus of 83.9 GPa, a shear modulus of 34.4 GPa and a density of 9.01 g/cm³. Its acoustic impedance is 34.2 MRayl.", "The three waves' speeds in km/s are 4.08, 2.23 and 1.86 along a; 3.28, 1.86 and 1.86 along c. Over all directions they range from 1.80 to 4.13.", "Debye temperature: 252 K, from a mean speed of 2.17 km/s, which is over the single crystal's directions and weights the slowest waves most.", "Cahill's model gives 0.62 W/(m K) at 300 K for the conductivity that its lattice would have as a glass, which is roughly the least that it could have.", "Slack's formula gives 2.7 W/(m K) at 300 K, for 8 atoms in the primitive cell and a Grüneisen parameter of 1.90, which is only guessed from Poisson's ratio, 0.32. No scattering of phonons was calculated."]}, "run_times": {"this_calculation": ["The learned potential PET-OMat, finite-difference Hessian to precondition DFT's relaxation, 4 runs (8 atoms): 10 to 11 s each on 4 vCPUs (Intel Xeon), summing to 43 s.", "VASP, AM05 relaxation in a fixed cell for the elastic constants, 4 runs (8 atoms, 2,312 k-points): from 8.3 min (3 steps) to 84 min (4 steps) on 16 vCPUs (AMD EPYC), summing to 2.4 h.", "Together these used 39 vCPU-hours."]}}